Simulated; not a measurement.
{"formula": "Ti2MoSn", "space_group": "Cmcm", "property": "optical response and colour of a metal", "method": {"name": "r²SCAN", "program": "our DFT code", "known_error": "In our tests on 21 metals, its reflectance near 633 nm missed the measured one by 4 percentage points in the median, but by 19 to 28 in copper, TiN and AuAl₂, and in an earlier test by 38 in VN."}, "notes": ["The spectrum is that of independent particles, without local fields or spin–orbit coupling. The free electrons' damping isn't calculated, but taken as 0.1 eV. The transitions between bands are smeared by 0.1 eV, and their lifetimes, which would smooth peaks and dips, are left out.", "A reflectance is a flat surface's at normal incidence, and the colour is that of its mirror reflection in daylight. They and ε are means over polarisations. The film is free-standing and has that mean ε, and the sunlight is AM1.5G. The sphere is far smaller than the wavelength, and a value for a range is a mean over photon energy. The dip is the lowest clear local minimum from 390 to 750 nm, and its place is only rough.", "The lowest plasmon is taken as the first energy at which ε₁ rises through zero with an ε₂ under 2, or under 5 if that zero is sharp. The strongest peak of energy loss can lie far higher. Over 8 eV ε₁ often grazes zero, so the plasmon can be many eV wide, and another zero could have counted. Its energy hasn't been tested against measurement."], "structure": {"cell": {"a": 6.262, "b": 9.515, "c": 4.601}, "sites": [["Ti", "8g", 0.2408, 0.1065, 0.25], ["Mo", "4c", 0, 0.8702, 0.25], ["Sn", "4c", 0, 0.3497, 0.25]], "relaxed_in": "r²SCAN", "starting_structure": "a guess, made by putting other elements into another crystal's structure, and relaxing or resizing it with learned potentials"}, "values": {"unscreened_plasma_energy_of_free_electrons_eV": 2.08, "least_unscreened_plasma_energy_over_polarisations_eV": 1.84, "polarisation_of_plasmon_and_onset": "along a", "lowest_plasmon_eV": 17.17, "interband_onset_eV": null, "reflectance_percent": {"450 nm": 52, "550 nm": 54, "633 nm": 53, "650 nm": 52}, "permittivity_at_633_nm": {"ε1": 11, "ε2": 25}, "dip_in_reflectance": {"wavelength_nm": 390, "reflectance_percent": 52}, "interband_ε2": {"0.5 eV": 48, "0.75 eV": 33, "1 eV": 34, "1.25 eV": 34, "1.5 eV": 30, "2 eV": 25, "3 eV": 21, "5 eV": 9.2}, "colour_CIELAB": {"L*": 78, "a*": -1, "b*": 2, "C*": 2}, "sunlight_absorbed_by_an_opaque_piece_percent": 45, "daylight_through_a_10_nm_film_percent": 17, "width_of_hyperbolic_range_eV": 0.0, "absorption_of_a_small_sphere_in_water_um2_per_um3": {"400 to 700 nm": 9.9, "700 to 1350 nm": 3.6}, "mean_interband_ε2_from_800_to_2500_nm": 34}, "ground_state": {"method": "r²SCAN", "program": "our DFT code", "energy_above_hull_meV_per_atom": 0, "magnetic_order": "none"}, "notes_on_the_results": {"notes": ["The free electrons' plasma energy is 2.08 eV (2.3 along a, 1.8 along b and 2.1 along c). The plasmon is given for light polarised along a, where the crystal conducts best. That polarisation's ε₁ first rises through zero at 0.43 eV, but with an ε₂ of 49 that is too damped to count as a plasmon. The lowest zero that is sharp, or has little loss, is the plasmon at 17.17 eV.", "For light polarised along a, the ε₂ of the transitions between bands is already over 1 at 0.3 eV, the lowest energy that is looked at, so no onset is given. A clear window, in which it stays under 1 just above the plasmon, is looked for only where the plasmon lies under 5 eV.", "At 633 nm, depending on the polarisation, it reflects 53% along a, 51% along b and 54% along c, a contrast of 3 points.", "The absorption of a small sphere of it in water has no strong, clear peak between 0.5 and 5 eV, but rises to 57 μm² per μm³ by 5 eV. The sphere's plasmon needs ε₁ near −3.5 and a small ε₂.", "From 3.34 eV to 3.58 eV, ε₁ is negative for one polarisation and positive for another, and that is the widest of several such stretches. But to count as hyperbolic it has to be larger in size than ε₂ in both, and no such range is 0.05 eV wide. Within that stretch it comes nearest at 3.46 eV, where ε is −2.1 + 23i along a, 1.7 + 19i along b and 1.9 + 19i along c.", "The remaining notes are on the crystal's structure and ground state.", "An estimate puts this formula's other structure higher. It rests on a stored DFT result in ABINIT's r²SCAN, shifted by a fit to the scale of our DFT code's r²SCAN. Only the shift depends on a structure that a learned potential relaxed."]}, "run_times": {"this_property": ["Our DFT code, r²SCAN single point with independent-particle optics (8 atoms, 420 k-points, 210-point k-mesh for the optics, 124 bands, k·p interpolation between the k-points): 88 s on 4 vCPUs (AMD EPYC)."]}}